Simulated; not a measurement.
{"property": "how strain changes a hop's barrier", "host": "zinc-blende BN", "formula": "BN", "defect": "an interstitial He", "symbol": "He_i", "method": "Plane-wave PAW DFT, in a supercell of 256 sites with one k-point away from Γ, Gaussian smearing of 0.01 eV and no symmetry, at 0 K and without vibrations, dispersion or spin–orbit coupling. The starts are the lowest form and the highest saddle of the lowest path for long-range travel that a search with elastic bands had found in r²SCAN, without strain and with an older build. r²SCAN relaxed the atoms to 0.005 eV/Å without strain, and to 0.01 at each strain of the series. The saddle, to twice those forces, came from a minimum-mode search that tested its curvature and order once but not its ends, and was mostly followed by relaxations across that mode and our own Newton steps along it. HSE06 and PBEsol each moved the atoms again, without strain. Each method has its own lattice and elastic constants, and its cutoff's middle is 570 eV in r²SCAN, 510 eV in HSE06 and 510 eV in PBEsol. Each relaxed cell was searched for lower electronic states. A strained one starts from the unstrained structure and magnetic order, so another form may come lower under strain. Dipoles come from the stress less the perfect supercell's, averaged over the defect's own symmetry.", "known_error": "This kind missed its check against measurements. The main methods missed five measured migration volumes, all small, by 93% of their mean size on average. Only one was in a host with a gap, germanium, where r²SCAN has the right sign but over twice the size. No saddle's anisotropy was checked. A migration volume can depend on the supercell's size, mostly in oxides and Ge. In r²SCAN a larger supercell changed 13 of 77 migration volumes by over 10% and 0.5 Å³, with a median of 19% among those. Ten of them were among the 32 in oxides, and two among the five in Ge.", "definitions": "Strain and stress are positive in tension. The conventional cell's a lies along x and its b in the plane of x and y, and tensors are listed as xx, yy, zz, yz, xz and xy. The elastic dipole is minus the formation energy's slope in the strain, with the atoms' chemical potentials fixed. The relaxation volume is that energy's slope in the pressure, where 1 Å³ is 6.24 meV/GPa. It's the crystal's change of volume at a fixed number of sites. An atom's listed neighbours are only its nearest, and may leave out bonds that are over about a tenth longer. The barrier is the saddle's energy over the lowest form's, which needn't lie beside it, and leaves out the defect's formation. The migration dipole is the saddle's less the mean over the lowest form's orientations, and a positive migration volume means that pressure raises the barrier. Under biaxial strain the crystal is a film on the named plane with a free face, and under uniaxial stress a bar along the named direction with free sides, both by linear elasticity. Slopes are for the printed orientation under each equivalent plane or direction. The series takes at each sign the one that lowers the energy most, as if the defect could turn, and does so for the form and the saddle separately, so it gives the easiest copy of this hop, which needn't be enough for long-range travel. The barrier's slopes hold only while a strain splits the lowest form's orientations by less than kT.", "notes": ["This charge needn't be the stable one at a given Fermi level."], "host_crystal": {"space_group": "F-43m", "a_b_c_Å": {"r²SCAN": [3.61, 3.61, 3.61], "HSE06": [3.596, 3.596, 3.596], "PBEsol": [3.606, 3.606, 3.606]}, "volume_per_atom_Å3": {"r²SCAN": 5.88, "HSE06": 5.81, "PBEsol": 5.86}, "bulk_modulus_GPa": {"r²SCAN": 390, "HSE06": 404, "PBEsol": 386}, "elastic_constants_in_r²SCAN_GPa": {"C11": 823, "C12": 174, "C44": 467}, "band_gap_eV": {"r²SCAN": 5.0, "HSE06": 5.8, "PBEsol": 4.29}, "gap_under_pressure_meV_per_GPa": {"r²SCAN": 3.3, "HSE06": 3.3, "PBEsol": 2.7}}, "lowest_form": {"charge": 0, "net_spin_μB": 0, "structure_in_r²SCAN": {"point_group_within_0.04_Å": "-43m", "in_words": "One He lies between the sites, with 4 B at 1.62 Å and 6 N at 1.85 Å.", "nearest_atoms_Å": ["He 0.00 0.00 0.00", "B 0.94 -0.94 0.94", "B -0.94 0.94 0.94", "B -0.94 -0.94 -0.94", "B 0.94 0.94 -0.94", "N -1.85 0.00 0.00", "N 0.00 -1.85 0.00", "N 1.85 0.00 0.00", "N 0.00 1.85 0.00", "N 0.00 0.00 1.85", "N 0.00 0.00 -1.85"]}, "Bader_charges_and_volumes_in_r²SCAN": "He -0.09 e and 2.4 Å³; the perfect host's B +2.26 e and 1.5 Å³; the perfect host's N -2.26 e and 10.3 Å³", "elastic_dipole_eV": {"r²SCAN": [9.9, 9.9, 9.9, 0.0, 0.0, 0.0], "HSE06": [9.9, 9.9, 9.9, 0.0, 0.0, 0.0], "PBEsol": [9.5, 9.5, 9.5, 0.0, 0.0, 0.0]}, "relaxation_volume_Å3": {"r²SCAN": 4.1, "HSE06": 3.9, "PBEsol": 4.0}}, "saddle": {"charge": 0, "net_spin_μB": 0, "structure_in_r²SCAN": {"point_group_within_0.04_Å": "3m", "in_words": "One He lies between the sites, with 3 B at 1.62 Å and 3 N at 1.62 Å.", "nearest_atoms_Å": ["He 0.00 0.00 0.00", "B -0.40 -0.40 -1.52", "N -1.39 0.59 -0.59", "B 1.52 -0.40 0.40", "B -0.40 1.52 0.40", "N 0.59 -1.39 -0.59", "N 0.59 0.59 1.39"]}, "Bader_charges_and_volumes_in_r²SCAN": "He -0.10 e and 2.6 Å³", "elastic_dipole_eV": {"r²SCAN": [13.7, 13.7, 13.7, 7.1, 7.1, -7.1], "HSE06": [13.6, 13.6, 13.6, 7.1, 7.1, -7.1], "PBEsol": [13.2, 13.2, 13.2, 6.9, 6.9, -6.9]}, "relaxation_volume_Å3": {"r²SCAN": 5.6, "HSE06": 5.4, "PBEsol": 5.5}}, "hop": {"largest_moves_between_its_ends": "He by (-0.9, -0.9, 0.9) Å", "barrier_eV": {"r²SCAN": 2.39, "HSE06": 2.45, "PBEsol": 2.35}, "migration_dipole_eV": {"r²SCAN": [3.8, 3.8, 3.8, 7.1, 7.1, -7.1], "HSE06": [3.8, 3.8, 3.8, 7.1, 7.1, -7.1], "PBEsol": [3.6, 3.6, 3.6, 6.9, 6.9, -6.9]}, "migration_volume_Å3": {"r²SCAN": 1.6, "HSE06": 1.5, "PBEsol": 1.5}, "slopes_of_the_barrier": {"meV_per_%_of_biaxial_strain": {"(0 0 1), (0 1 0), (1 0 0)": {"r²SCAN": -60, "HSE06": -59, "PBEsol": -56}}, "meV_per_%_of_strain_under_uniaxial_stress": {"[1 1 0], [1 0 -1], [0 1 -1]": {"r²SCAN": 41, "HSE06": 40, "PBEsol": 40}, "[1 -1 0], [0 1 1], [1 0 1]": {"r²SCAN": -101, "HSE06": -100, "PBEsol": -96}}}, "classical_rates_with_an_assumed_prefactor_of_1e13_per_s": {"at_400_°C": {"log10_of_hops_per_s": {"r²SCAN": -4.9, "HSE06": -5.3, "PBEsol": -4.6}, "factor_at_1_GPa_of_pressure": {"r²SCAN": 0.85, "HSE06": 0.85, "PBEsol": 0.85}, "range_of_the_methods_in_decades": 0.8}}}, "agreement_of_the_methods": "Each of the defect's volumes and slopes has 3 methods. Of the 6 that aren't close to zero, they agree on every sign, and their range is a median 4% of the largest size.", "series_in_r²SCAN": {"hydrostatic_pressure": {"volume_change_%": [-1.5, 0.0, 1.5], "pressure_GPa": [6.04, 0.0, -5.69], "lowest_form": {"change_in_formation_energy_meV": [150, 0, -147], "mean_distance_from_He_to_its_4_nearest_B_Å": [1.613, 1.621, 1.63]}, "saddle": {"change_in_formation_energy_meV": [208, 0, -203], "mean_distance_from_He_to_its_3_nearest_B_Å": [1.609, 1.619, 1.629]}, "barrier_eV": [2.45, 2.393, 2.336]}, "biaxial_strain_on_(0 0 1)_unless_another_is_named": {"strain_%": [-2.0, -1.0, 0.0, 1.0, 2.0], "stress_GPa": [-19.91, -9.59, 0.0, 8.9, 17.17], "volume_change_per_unit_strain": 1.58, "lowest_form": {"change_in_formation_energy_meV": [333, 161, 0, -151, -293], "mean_distance_from_He_to_its_4_nearest_B_Å": [1.603, 1.612, 1.621, 1.631, 1.64]}, "saddle": {"change_in_formation_energy_meV": [436, 217, 0, -215, -428], "mean_distance_from_He_to_its_3_nearest_B_Å": [1.598, 1.608, 1.619, 1.629, 1.639]}, "barrier_eV": [2.495, 2.448, 2.393, 2.329, 2.257]}, "uniaxial_stress_along_[1 1 0]_unless_another_is_named": {"strain_%": [-1.0, 0.0, 1.0], "stress_GPa": [-9.6, 0.0, 8.99], "volume_change_per_unit_strain": 0.79, "lowest_form": {"change_in_formation_energy_meV": [79, 0, -78], "mean_distance_from_He_to_its_4_nearest_B_Å": [1.617, 1.621, 1.626]}, "saddle": {"direction": ["[1 1 0]", null, "[1 -1 0]"], "change_in_formation_energy_meV": [37, 0, -180], "mean_distance_from_He_to_its_3_nearest_B_Å": [1.616, 1.619, 1.626]}, "barrier_eV": [2.351, 2.393, 2.291]}}, "run_times": ["r²SCAN relaxation and search for lower states of the perfect supercell, in the DFT code (256 atoms): 100 s on 8 vCPUs (AMD EPYC).", "r²SCAN relaxation and search for lower states, in the DFT code (257 atoms): 160 s on 8 vCPUs (AMD EPYC 9755).", "r²SCAN relaxations and searches for lower states under strain of the perfect supercell, in the DFT code, 4 runs (256 atoms): 153 to 277 s each on 8 vCPUs (AMD EPYC).", "r²SCAN relaxations and searches for lower states under strain, in the DFT code (257 atoms): 998 s on 8 vCPUs (AMD EPYC 9755).", "r²SCAN saddle search and search for lower states, in the DFT code (257 atoms): 630 s on 8 vCPUs (AMD EPYC 9845).", "r²SCAN saddle searches and searches for lower states under strain, in the DFT code (257 atoms): 1,040 s on 8 vCPUs (AMD EPYC 9755).", "HSE06 relaxation and search for lower states of the perfect supercell, in the DFT code (256 atoms): 29 s on one H200.", "HSE06 relaxation and search for lower states, in the DFT code (257 atoms): 27 s on one H100.", "HSE06 saddle search and search for lower states, in the DFT code (257 atoms): 29 s on one H100.", "PBEsol relaxation and search for lower states of the perfect supercell, in the DFT code (256 atoms): 63 s on 8 vCPUs (AMD EPYC).", "PBEsol relaxation and search for lower states, in the DFT code (257 atoms): 131 s on 8 vCPUs (AMD EPYC 9755).", "PBEsol saddle search and search for lower states, in the DFT code (257 atoms): 83 s on 8 vCPUs (AMD EPYC 9755)."]}